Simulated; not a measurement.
{"formula": "AlPS4", "space_group": "P-42c", "property": "point defect", "of": {"defect": "F on S's site"}, "method": {"name": "DD-RSH-CAM supercell at one k-point, with the atoms held where r²SCAN+rVV10 left them after a search in PBEsol, and corrected for its size", "program": "VASP 6.6.1, with our DFT code for the band gap and the permittivities, and pydefect 0.10.1 for the correction", "known_error": "Seventeen donors' levels were 0.19 eV from measured ones on average, but the six deeper than 0.1 eV were 0.4 off and the worst 1.7."}, "notes": ["Charges from +1 to −1 were calculated, in a supercell of 48 atoms whose images lie 11.4 Å apart. There, at one mean-value k-point, away from Γ, VASP relaxed ten defect structures with PBEsol, and then, with r²SCAN+rVV10, the best at each charge that the defect held. A relaxation stops, often at its first step in the second functional, once it is predicted to gain under 4 meV more in the first or 8 meV in the second, and that gain is counted. One that runs out of steps may have up to 50 meV left. The size correction (after Kumagai and Oba) uses a static permittivity of 4.8 to 5.8 by axis.", "Only the nearest neighbours are listed, so longer bonds may be left out.", "The remaining notes are on the crystal's structure and ground state.", "The gap in r²SCAN+rVV10 is typically 20 to 30% too narrow, by our tests."], "caution": "Some of these results are doubtful; see the notes after them.", "values": {"host_band_gap_eV": 4.74, "stable_charges": [1, 0, -1], "transition_levels": [{"charges": "+1/0", "above_valence_band_eV": 1.28, "below_conduction_band_eV": 3.46}, {"charges": "0/-1", "above_valence_band_eV": 2.5, "below_conduction_band_eV": 2.24}]}, "structure": {"cell": {"a": 5.678, "c": 8.967}, "sites": [["Al", "2a", 0, 0, 0.25], ["P", "2b", 0.5, 0, 0.25], ["S", "8n", 0.2042, 0.2764, 0.6235]], "relaxed_in": "r²SCAN+rVV10", "starting_structure": "a calculated one from the Materials Project"}, "ground_state": {"method": "r²SCAN+rVV10", "program": "our DFT code", "energy_above_hull_meV_per_atom": 0, "magnetic_order": "none"}, "notes_on_the_results": {"notes": ["VASP then ran DD-RSH-CAM on three of the defect's structures and on the perfect cell, with the atoms held. Those are the states that were stable in r²SCAN or might become so, and the hybrid hasn't tested any other charge. The valence-band top is the perfect cell's highest level, moved by r²SCAN's step from its k-point to the true top, and the gap of 4.7 eV is DD-RSH-CAM's by our DFT code. DD-RSH-CAM's share of exact exchange falls from 100% at short range to 24% at long range, which is the inverse of the crystal's electronic permittivity, and is half way between at 0.4 Å.", "As the Fermi level rises through the gap, the defect's charge goes from +1 to 0, then −1. (+1/0) lies 1.28 eV above the valence-band top and 3.46 eV below the conduction-band bottom. (0/−1) lies 2.50 eV above the valence-band top and 2.24 eV below the conduction-band bottom.", "Counting from the valence-band top, the study from r²SCAN+rVV10's energies, in HSE06's gap of 3.7 eV, has (+1/0) at 0.77 eV; (0/−1) at 1.95 eV. That puts (+1/0) 2.96 eV and (0/−1) 1.78 eV below HSE06's conduction-band bottom.", "At a charge of +1, it has 1 Al at 1.80 Å and 1 P at 1.98 Å, where S had 1 P at 2.06 Å and 1 Al at 2.26 Å, and lies 0.6 Å off the site. At a charge of 0, with one unpaired electron and 45% of the atoms' spin on one P, it has 1 Al at 1.68 Å, where S had 1 P at 2.06 Å and 1 Al at 2.26 Å (of which 1 P is now 2.80 Å away), and lies 0.8 Å off the site. At a charge of −1, it has 1 Al at 1.70 Å, where S had 1 P at 2.06 Å and 1 Al at 2.26 Å (of which 1 P is now 2.87 Å away), and lies 1.2 Å off the site.", "At a charge of 0, DD-RSH-CAM leaves a force of 0.9 eV/Å, net of any in the perfect cell, on an atom, so that state might gain up to some tenths of an eV by relaxing."]}, "run_times": {"this_property": ["Our DFT code, r²SCAN DFPT permittivity and Born charges with their ground state (12 atoms, 36 k-points, further k-points of its own for the field's response): 9 s on 16 vCPUs (Intel Xeon).", "Our DFT code, RPA@r²SCAN dielectric matrix at one q-point with its ground state (12 atoms, 2 k-points, 1,206 empty bands, 150 eV screening cutoff): 31 s on 16 vCPUs (AMD EPYC).", "Our DFT code, DD-RSH-CAM single point (12 atoms, 32 k-points): 26 s on 16 vCPUs (AMD EPYC).", "Our DFT code, DD-RSH-CAM's screened stand-in single point with band energies (12 atoms, 32 k-points, bands at 2 k-points): 49 s on 16 vCPUs (AMD EPYC).", "Our DFT code, r²SCAN single point, 2 runs (12 atoms): 7 s (36 k-points) and 13 s (150 k-points) on 4 vCPUs (AMD EPYC).", "Our DFT code, r²SCAN single point with band energies, 4 runs (12 atoms): from 8 s (64 k-points, bands at 4 k-points) to 15 s (36 k-points, bands at 44 k-points) on 4 vCPUs (AMD EPYC), summing to 43 s.", "Our DFT code, HSE06 single point with band energies (12 atoms, 32 k-points, bands at 2 k-points): 41 s on 16 vCPUs (AMD EPYC).", "Our DFT code, r²SCAN DFPT Γ-point phonons, permittivity and Born charges with their ground state (12 atoms, 36 k-points, further k-points of its own for the field's response): 16 s on 16 vCPUs (AMD EPYC).", "pydefect, finite-size charge corrections, 11 runs: 2 to 3 s each on 4 vCPUs, summing to 28 s.", "Its runs, timed or not, include those on the perfect crystal, and the semilocal search for the defect's structures."]}}